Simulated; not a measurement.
{"formula": "Mg3Cu13", "space_group": "P4mm", "property": "optical response and colour of a metal", "method": {"name": "r²SCAN", "program": "dft", "known_error": "In our tests on 21 metals, its reflectance near 633 nm missed the measured one by 4 percentage points in the median, but by 19 to 28 in copper, TiN and AuAl₂, and in an earlier test by 38 in VN."}, "notes": ["The spectrum is that of independent particles, without local fields or spin–orbit coupling. The free electrons' damping isn't calculated, but taken as 0.1 eV. The transitions between bands are smeared by 0.1 eV, and their lifetimes, which would smooth peaks and dips, are left out.", "A reflectance is a flat surface's at normal incidence, and the colour is that of its mirror reflection in daylight. They and ε are means over polarisations. The film is free-standing and has that mean ε, and the sunlight is AM1.5G. The sphere is far smaller than the wavelength, and a value for a range is a mean over photon energy. The dip is the lowest clear local minimum from 390 to 750 nm, and its place is only rough.", "r²SCAN puts the filled d bands of Cu too high, so any transitions from them begin too low, in a true metal by some tenths of an eV.", "The lowest plasmon is taken as the first energy at which ε₁ rises through zero with an ε₂ under 2, or under 5 if that zero is sharp. The strongest peak of energy loss can lie far higher. Over 8 eV ε₁ often grazes zero, so the plasmon can be many eV wide, and another zero could have counted. Its energy hasn't been tested against measurement."], "values": {"unscreened_plasma_energy_of_free_electrons_eV": 6.86, "least_unscreened_plasma_energy_over_polarisations_eV": 5.7, "polarisation_of_plasmon_and_onset": "across c", "lowest_plasmon_eV": 10.08, "interband_onset_eV": null, "reflectance_percent": {"450 nm": 46, "550 nm": 71, "633 nm": 85, "650 nm": 87}, "permittivity_at_633_nm": {"ε1": -14, "ε2": 4.7}, "dip_in_reflectance": {"wavelength_nm": 440, "reflectance_percent": 45}, "interband_ε2": {"0.5 eV": 186, "0.75 eV": 47, "1 eV": 17, "1.25 eV": 8.3, "1.5 eV": 4.6, "2 eV": 4.2, "3 eV": 9.0, "5 eV": 5.8}, "plasmonic_quality_−ε1/ε2_at_633_nm": 2.9, "colour_CIELAB": {"L*": 88, "a*": 2, "b*": 22, "C*": 22}, "sunlight_absorbed_by_an_opaque_piece_percent": 19, "daylight_through_a_10_nm_film_percent": 48, "width_of_hyperbolic_range_eV": 0.0, "absorption_of_a_small_sphere_in_water_um2_per_um3": {"400 to 700 nm": 28, "700 to 1350 nm": 0.96}, "mean_interband_ε2_from_800_to_2500_nm": 38}, "structure": {"cell": {"a": 3.68, "c": 14.801}, "sites": [["Mg", "1a", 0, 0, 0], ["Mg", "1a", 0, 0, 0.2584], ["Mg", "1b", 0.5, 0.5, 0.5133], ["Cu", "1a", 0, 0, 0.5142], ["Cu", "1a", 0, 0, 0.7562], ["Cu", "1b", 0.5, 0.5, 0.0023], ["Cu", "1b", 0.5, 0.5, 0.2548], ["Cu", "1b", 0.5, 0.5, 0.7584], ["Cu", "2c", 0.5, 0, 0.1289], ["Cu", "2c", 0.5, 0, 0.3854], ["Cu", "2c", 0.5, 0, 0.6414], ["Cu", "2c", 0.5, 0, 0.8732]], "relaxed_in": "r²SCAN", "starting_structure": "a guess, made by putting other elements into another crystal's structure, and relaxing or resizing it with learned potentials"}, "ground_state": {"method": "r²SCAN", "program": "dft", "energy_above_hull_meV_per_atom": 49, "magnetic_order": "none"}, "notes_on_the_results": {"notes": ["The free electrons' plasma energy is 6.86 eV (7.4 across c and 5.7 along c). The plasmon is given for light polarised across c, where the crystal conducts best. With the transitions between bands, the lowest plasmon lies at 10.08 eV, where that polarisation's ε₁ rises through zero and ε₂, with the free electrons' part, is 1.5.", "Up to 8 eV, the mean ε₂ of the transitions between bands has a local peak of 9.4 at 3.2 eV. For light polarised across c, the ε₂ of the transitions between bands is already over 1 at 0.3 eV, the lowest energy that is looked at, so no onset is given. A clear window, in which it stays under 1 just above the plasmon, is looked for only where the plasmon lies under 5 eV.", "Between 0.5 and 5 eV, a small sphere of it in water absorbs with its most prominent peak at 2.60 eV, where its cross-section for each volume is 44 μm² per μm³ and ε is −3.8 + 6.3i for the polarisation that absorbs most. By 5 eV that cross-section has risen further, to 92. The sphere's plasmon needs ε₁ near −3.5 and a small ε₂."]}, "run_times": {"this_property": ["r²SCAN single point with independent-particle optics (16 atoms, 288 k-points, 209 bands, k·p interpolation between the k-points): 4.8 min on 4 vCPUs (Intel Xeon)."]}}